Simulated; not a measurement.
{"formula": "AuCrF6", "space_group": "R-3", "property": "dielectric response", "method": {"name": "r²SCAN+U (U = 1 eV on Cr) finite displacements for the vibrations and the Born charges, by forces and Berry phases, and HSE06 perturbation theory for the electronic permittivity, at 0 K, in its magnetic order", "program": "dft", "known_error": "In our tests of this method on magnetic insulators in which HSE06 gave a value, most of them with a U, the electronic permittivity was typically 5% from the measured one (12 crystals, whose mean errors reached 10%), and the static one typically 7% (15, many measured at room temperature, whose mean errors reached 21%), but no tested crystal had a moment on a 4d or 5d metal."}, "notes": ["Perturbation theory here doesn't take r²SCAN with spin, so the electronic permittivity is HSE06's, on the same structure.", "The indices and the reflectance, at normal incidence, hold well below the gap and above the vibrations, and the polarisability is by Clausius and Mossotti's relation. A single permittivity is a mean over directions, and the single index and the reflectance follow from the mean electronic permittivity. The principal indices are listed lowest first, and the birefringence is their spread.", "Tensors have x along a and y in the plane of a and b, and a Born tensor is that of the atom at its site's listed position, with a row for each direction of the field.", "The listed frequencies are harmonic, at Γ and transverse, with each degenerate set given once. Stability away from Γ wasn't calculated.", "The values leave out spin–orbit coupling.", "The remaining notes are on the crystal's structure and ground state.", "r²SCAN+U can choose the wrong magnetic order, or give one to a crystal that really has none."], "caution": "Some of these results are doubtful; see the notes after them.", "structure": {"cell": {"a": 4.986, "c": 13.943}, "sites": [["Cr", "3a", 0, 0, 0], ["Au", "3b", 0, 0, 0.5], ["F", "18f", 0.0271, 0.3546, 0.745]], "relaxed_in": "r²SCAN+U (U = 1 eV on Cr)", "starting_structure": "a guess, made by putting other elements into a structure that a learned potential had relaxed, and scaling its cell"}, "values": {"static_permittivity": 7.18, "electronic_permittivity": 4.18, "ionic_permittivity": 3.0, "refractive_index": 2.04, "principal_refractive_indices": [2.008, 2.008, 2.113], "birefringence": 0.105, "reflectance_below_the_gap": 0.118, "electronic_polarisability_Å3_per_formula_unit": 12.3, "static_permittivity_tensor": [[6.68, 0, 0], [0, 6.68, 0], [0, 0, 8.19]], "electronic_permittivity_tensor": [[4.03, 0, 0], [0, 4.03, 0], [0, 0, 4.46]], "born_charges_e": [{"site": "Cr", "mean": 2.7, "tensor": [[2.54, 1.61, 0], [-1.61, 2.54, 0], [0, 0, 3.01]]}, {"site": "Au", "mean": 3.57, "tensor": [[3.47, -0.13, 0], [0.13, 3.47, 0], [0, 0, 3.77]]}, {"site": "F", "mean": -1.04, "tensor": [[-1.11, -0.78, 0.8], [-0.29, -0.89, 0.36], [0.59, 0.7, -1.13]]}], "infrared_active_frequencies_cm-1": [151, 154, 210, 268, 366, 392, 504, 507], "permittivity_that_each_adds": [0.62, 0.7, 0.21, 0.0, 0.04, 0.05, 0.5, 0.88], "other_optical_frequencies_cm-1": [149, 237, 287, 304, 431, 484], "highest_polar_longitudinal_frequency_cm-1": 588}, "ground_state": {"method": "r²SCAN+U", "program": "dft", "energy_above_hull_meV_per_atom": 80, "magnetic_order": "ferrimagnetic"}, "notes_on_the_results": {"notes": ["Of the 3.00 that the ions add to the mean permittivity, 0.88 comes from the vibration at 507 cm⁻¹ (kinetic energy 66% F and 33% Cr), 0.70 from that at 154 cm⁻¹ (66% F and 31% Au) and 0.62 from that at 151 cm⁻¹ (80% F and 18% Au). The polar vibrations' mean frequency, weighted by what each adds and taken over inverse squares, is 211 cm⁻¹.", "The lowest optical vibration's kinetic energy is 100% F, and the highest one's 66% F and 33% Cr.", "Where the gap without exact exchange is narrow or closed, as it is here, HSE06's electronic permittivity can be far off.", "The structure's symmetry forbids piezoelectricity.", "For comparison, the crystal was relaxed again and calculated wholly in PBEsol, with a U of 2.5 eV on Au and 2.8 eV on Cr. Its volume there is 0.9% larger. Its gap on the k-mesh is then 0.82 eV. That gives a mean electronic permittivity of 8.71 and a static one of 11.8, with the lowest vibration at 139 cm⁻¹. That relaxation, and any run in PBEsol with phonons or Berry phases, count in this record's times, but not in its values.", "The remaining notes are on the crystal's structure and ground state.", "The crystal has moments on Au, which has no U, and in our tests on such compounds the gap in r²SCAN+U was typically a third of HSE06's."]}, "run_times": {"this_property": ["r²SCAN+U finite-difference Γ-point phonons with their ground state (8 atoms, 245 k-points, spin-polarised): 95 s on 16 vCPUs (Intel Xeon).", "r²SCAN+U single point with Berry-phase polarisation (8 atoms, 8×8×8 k-mesh, spin-polarised): 45 s on 4 vCPUs (Intel Xeon).", "r²SCAN+U single point with Berry-phase polarisation, 8 runs (8 atoms, 8×8×8 k-mesh, spin-polarised): 27 to 41 s each on 16 vCPUs (Intel Xeon), summing to 4.5 min.", "HSE06 single point (8 atoms, 98 k-points, spin-polarised): 27 s on 16 vCPUs (Intel Xeon).", "HSE06 DFPT permittivity and Born charges with their ground state (8 atoms, 98 k-points, further k-points of its own for the field's response, spin-polarised): 4.8 min on 16 vCPUs (Intel Xeon).", "PBEsol+U single point, 3 runs (8 atoms, spin-polarised): from 6 s (98 k-points) to 17 s (8×8×8 k-mesh) on 4 vCPUs (AMD EPYC), summing to 38 s.", "PBEsol+U relaxation (8 atoms, 6×6×6 k-mesh, spin-polarised, 8 steps): 19 s on 4 vCPUs (AMD EPYC).", "PBEsol+U single point with band energies (8 atoms, 432 k-points, bands at 248 k-points, spin-polarised): 10 s on 16 vCPUs (AMD EPYC).", "PBEsol+U single point with band energies (8 atoms, 432 k-points, bands at 53 k-points, spin-polarised): 18 s on 4 vCPUs (AMD EPYC).", "PBEsol+U DFPT Γ-point phonons, permittivity and Born charges with their ground state (8 atoms, 6×6×6 k-mesh, further k-points of its own for the field's response, spin-polarised): 2.3 min on 16 vCPUs (Intel Xeon).", "Together these used 3.8 vCPU-hours."]}}